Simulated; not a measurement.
{"formula": "CaCu", "space_group": "P2_1/m", "property": "plasma frequency and Fermi velocity", "method": {"name": "r²SCAN", "program": "The DFT code and BoltzTraP2 26.3.1", "known_error": "In our tests on 28 metals, its plasma frequencies missed the measured ones by 13% in the median and were mostly too high, most of all in the magnets Fe and FeSn, at 1.7 and 2.6 times the measured."}, "notes": ["BoltzTraP2 interpolated the bands from 2430 irreducible k-points. The sums over the Fermi surface are at 300 K, without spin–orbit coupling. The plasma frequency is Drude's, unscreened. All electrons are taken to have one mean free path λ, which isn't calculated. Correlations that make electrons heavier are left out."], "values": {"plasma_frequency_eV": 3.71, "rms_fermi_velocity_1e5_m_per_s": 5.09, "resistivity_times_mean_free_path_1e-16_ohm_m2": 19.4, "lowest_plasma_frequency_eV": 2.97, "highest_plasma_frequency_eV": 4.81, "resistivity_times_mean_free_path_along_best_axis_1e-16_ohm_m2": 12.7, "resistivity_times_mean_free_path_along_worst_axis_1e-16_ohm_m2": 26.7}, "structure": {"cell": {"a": 5.758, "b": 4.228, "c": 19.425, "beta": 94.47}, "sites": [["Ca", "2e", 0.0505, 0.25, 0.1716], ["Ca", "2e", 0.4347, 0.25, 0.7718], ["Ca", "2e", 0.6418, 0.25, 0.5719], ["Ca", "2e", 0.7399, 0.25, 0.972], ["Ca", "2e", 0.8498, 0.25, 0.3714], ["Cu", "2e", 0.1027, 0.25, 0.5115], ["Cu", "2e", 0.2481, 0.25, 0.9114], ["Cu", "2e", 0.3104, 0.25, 0.3113], ["Cu", "2e", 0.5574, 0.25, 0.1113], ["Cu", "2e", 0.8956, 0.25, 0.7115]], "relaxed_in": "r²SCAN", "starting_structure": "a calculated one from the Materials Project"}, "ground_state": {"method": "r²SCAN", "program": "dft", "energy_above_hull_meV_per_atom": 0, "magnetic_order": "none"}, "notes_on_the_results": {"notes": ["The plasma frequency is 4.81 eV along b, 3.07 at 25° from the normal to the ab plane and 2.97 at 25° from a, with a root mean square of 3.71.", "The resistivity times λ is 12.7 × 10⁻¹⁶ Ω m² along b, 26.0 at 2° from the normal to the ab plane and 26.7 at 2° from a, with a harmonic mean of 19.4."]}, "run_times": {"this_property": ["r²SCAN single point with band energies, 14 runs (20 atoms, 96 k-points): from 22 s (bands at 53 k-points) to 78 s (bands at 320 k-points) on 16 vCPUs (AMD EPYC), summing to 13 min.", "BoltzTraP2, band interpolation and Boltzmann transport, 5 runs (20 atoms): from 4 s (12 bands, 53 irreducible k-points) to 23 s (13 bands, 2,430 irreducible k-points) on 4 vCPUs (AMD EPYC), summing to 41 s.", "Together these used 3.6 vCPU-hours."]}}